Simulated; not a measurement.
{"series": "On fluorinated wurtzite ZnO(10-10), with 11.9 F per nm², a reagent hands one Cl to one Zn atom that has 1 already, and leaves with one of the surface's halogen atoms", "what_changes": "the reagent", "about": "These values are gathered from the members' own records, and the series may have further members that aren't given here. A pair of members is compared in the methods that have both. The methods disagree on it if two put it in opposite orders, each by more than any stated margin, and it's otherwise too close to tell if one is within that margin. Signs are counted likewise. A percentage is null where the mean size is within the margin. Agreement between methods doesn't show that they're right.", "quantities": [{"quantity": "the barrier from the lowest earlier minimum on the surface to the saddle, in eV", "methods_and_checks": ["A model of a step in thermal atomic layer etching. Materials and reagents are varied systematically, so this pair needn't be a known or workable etch. A star marks what is bound to the surface. Each gas is the one written molecule, though some would condense or form dimers, as those of Al and Ga do strongly. Plane-wave PAW DFT on slabs in the DFT code, with no zero-point terms. A learned potential proposed the structures, r²SCAN+rVV10 converged them, and any other method is a single point on those. This sort missed our check against the temperatures at which chlorosilanes begin to exchange Cl for F on fluoride powders, which tests only an order. Over 14 cases, the path's highest point over the free reagent in r²SCAN+rVV10 put 16 of 22 like pairs (73%) in the measured order, where the mark was 75% and chance gives 50%. No other reagent or sort of surface was tested. Si(CH₃)₄, which doesn't react, lay above SiCl₄ on 5 of the 5 fluorides that have both values, where the mark was 5 of 6. No single step's measured barrier was found. RPBE has no dispersion term, so can put a state that dispersion binds, as it does a large adsorbed molecule, far too high. The methods' agreement is therefore also counted without it. A search with twice the effort and another seed led DFT to a highest saddle or a product over 0.1 eV lower in 8 of 28 repeated cases (by up to 1.19 eV), and to another sort of outcome in 3. On bare oxides alone, it found a lower one in 4 of 7. "], "members": [{"member": "AlCl(CH₃)₂", "note": "F* + AlCl(CH₃)₂ → Cl* + AlF(CH₃)₂. Al goes to a bridging F of the same Zn atom. The Al–F bond is already made at the path's start, and its forming may have a barrier. In r²SCAN+rVV10 this path's own products lie 1.2 eV above the saddle. DFT also followed a path whose top lies 0.13 eV lower. It's on the prepared surface, which can rebuild to a lower form. Its own record lists a doubt.", "r²SCAN+rVV10": 0.14, "HSE06-D3(BJ)": 0.17, "rev-vdW-DF2": 0.14, "RPBE": 0.19}, {"member": "BCl₃", "note": "F* + BCl₃ → Cl* + BFCl₂. B goes to a bridging F of the same Zn atom. Another pose relaxed to a reacted state, so there may be an easier way. It's on the prepared surface, which can rebuild to a lower form. Only a part of the step has a saddle."}, {"member": "SiCl₄", "note": "F* + SiCl₄ → Cl* + SiFCl₃. Si goes to a bridging F of the same Zn atom. It's on the prepared surface, which can rebuild to a lower form.", "r²SCAN+rVV10": 0.57, "HSE06-D3(BJ)": 0.6, "rev-vdW-DF2": 0.58, "RPBE": 0.79, "ωB97M-V": 0.55}, {"member": "TiCl₄", "note": "F* + TiCl₄ → Cl* + TiFCl₃. Ti goes to a bridging F of the same Zn atom. It's on the prepared surface, which can rebuild to a lower form. A path with no barrier was found."}], "agreement": {"margin": 0.03, "all methods but RPBE": {"on_each_member's_sign": {"agree": 2, "disagree": 0}, "on_each_pair's_order": {"agree": 1, "disagree": 0}}, "all methods": {"on_each_member's_sign": {"agree": 2, "disagree": 0}, "on_each_pair's_order": {"agree": 1, "disagree": 0}}, "HSE06-D3(BJ) against r²SCAN+rVV10": {"on_each_member's_sign": {"agree": 2, "disagree": 0}, "on_each_pair's_order": {"agree": 1, "disagree": 0}, "mean_difference": 0.03, "mean_absolute_difference_as_percent_of_the_mean_size": 8.5, "mean_absolute_difference_in_changes_between_members_as_percent_of_their_mean_size": 0.0}, "rev-vdW-DF2 against r²SCAN+rVV10": {"on_each_member's_sign": {"agree": 2, "disagree": 0}, "on_each_pair's_order": {"agree": 1, "disagree": 0}, "mean_difference": 0.005, "mean_absolute_difference_as_percent_of_the_mean_size": 1.4, "mean_absolute_difference_in_changes_between_members_as_percent_of_their_mean_size": 2.3}, "RPBE against r²SCAN+rVV10": {"on_each_member's_sign": {"agree": 2, "disagree": 0}, "on_each_pair's_order": {"agree": 1, "disagree": 0}, "mean_difference": 0.135, "mean_absolute_difference_as_percent_of_the_mean_size": 38.0, "mean_absolute_difference_in_changes_between_members_as_percent_of_their_mean_size": 39.5}}}, {"quantity": "the largest rise on the whole way from the reactants to the products, any desorption included, in eV", "methods_and_checks": ["A model of a step in thermal atomic layer etching. Materials and reagents are varied systematically, so this pair needn't be a known or workable etch. A star marks what is bound to the surface. Each gas is the one written molecule, though some would condense or form dimers, as those of Al and Ga do strongly. Plane-wave PAW DFT on slabs in the DFT code, with no zero-point terms. A learned potential proposed the structures, r²SCAN+rVV10 converged them, and any other method is a single point on those. This sort missed our check against the temperatures at which chlorosilanes begin to exchange Cl for F on fluoride powders, which tests only an order. Over 14 cases, the path's highest point over the free reagent in r²SCAN+rVV10 put 16 of 22 like pairs (73%) in the measured order, where the mark was 75% and chance gives 50%. No other reagent or sort of surface was tested. Si(CH₃)₄, which doesn't react, lay above SiCl₄ on 5 of the 5 fluorides that have both values, where the mark was 5 of 6. No single step's measured barrier was found. RPBE has no dispersion term, so can put a state that dispersion binds, as it does a large adsorbed molecule, far too high. The methods' agreement is therefore also counted without it. A search with twice the effort and another seed led DFT to a highest saddle or a product over 0.1 eV lower in 8 of 28 repeated cases (by up to 1.19 eV), and to another sort of outcome in 3. On bare oxides alone, it found a lower one in 4 of 7. "], "members": [{"member": "AlCl(CH₃)₂", "note": "F* + AlCl(CH₃)₂ → Cl* + AlF(CH₃)₂. Al goes to a bridging F of the same Zn atom. The Al–F bond is already made at the path's start, and its forming may have a barrier. In r²SCAN+rVV10 this path's own products lie 1.2 eV above the saddle. DFT also followed a path whose top lies 0.13 eV lower. It's on the prepared surface, which can rebuild to a lower form. In r²SCAN+rVV10 it is the leaving molecule's desorption (with any later settling of the surface), after the exchange, from the most strongly bound state that a separate search found, into which no path was calculated. Along the path alone it's 1.76 eV. Its own record lists a doubt.", "r²SCAN+rVV10": 1.92, "HSE06-D3(BJ)": 1.76, "rev-vdW-DF2": 1.5, "RPBE": 0.45}, {"member": "BCl₃", "note": "No reliable value was found."}, {"member": "SiCl₄", "note": "F* + SiCl₄ → Cl* + SiFCl₃. Si goes to a bridging F of the same Zn atom. It's on the prepared surface, which can rebuild to a lower form.", "r²SCAN+rVV10": 0.57, "HSE06-D3(BJ)": 0.6, "rev-vdW-DF2": 0.58, "RPBE": 1.26, "ωB97M-V": 0.55}, {"member": "TiCl₄", "note": "F* + TiCl₄ → Cl* + TiFCl₃. Ti goes to a bridging F of the same Zn atom. It's on the prepared surface, which can rebuild to a lower form. A path with no barrier was found. The rise from the adsorbed complex is unknown."}], "agreement": {"margin": 0.03, "all methods but RPBE": {"on_each_member's_sign": {"agree": 2, "disagree": 0}, "on_each_pair's_order": {"agree": 1, "disagree": 0}}, "all methods": {"on_each_member's_sign": {"agree": 2, "disagree": 0}, "on_each_pair's_order": {"agree": 0, "disagree": 1}}, "HSE06-D3(BJ) against r²SCAN+rVV10": {"on_each_member's_sign": {"agree": 2, "disagree": 0}, "on_each_pair's_order": {"agree": 1, "disagree": 0}, "mean_difference": -0.065, "mean_absolute_difference_as_percent_of_the_mean_size": 7.6, "mean_absolute_difference_in_changes_between_members_as_percent_of_their_mean_size": 14.1}, "rev-vdW-DF2 against r²SCAN+rVV10": {"on_each_member's_sign": {"agree": 2, "disagree": 0}, "on_each_pair's_order": {"agree": 1, "disagree": 0}, "mean_difference": -0.205, "mean_absolute_difference_as_percent_of_the_mean_size": 17.3, "mean_absolute_difference_in_changes_between_members_as_percent_of_their_mean_size": 31.9}, "RPBE against r²SCAN+rVV10": {"on_each_member's_sign": {"agree": 2, "disagree": 0}, "on_each_pair's_order": {"agree": 0, "disagree": 1}, "mean_difference": -0.39, "mean_absolute_difference_as_percent_of_the_mean_size": 86.7, "mean_absolute_difference_in_changes_between_members_as_percent_of_their_mean_size": 160.0}}}, {"quantity": "the saddle's energy from the gas, in eV", "methods_and_checks": ["A model of a step in thermal atomic layer etching. Materials and reagents are varied systematically, so this pair needn't be a known or workable etch. A star marks what is bound to the surface. Each gas is the one written molecule, though some would condense or form dimers, as those of Al and Ga do strongly. Plane-wave PAW DFT on slabs in the DFT code, with no zero-point terms. A learned potential proposed the structures, r²SCAN+rVV10 converged them, and any other method is a single point on those. This sort missed our check against the temperatures at which chlorosilanes begin to exchange Cl for F on fluoride powders, which tests only an order. Over 14 cases, the path's highest point over the free reagent in r²SCAN+rVV10 put 16 of 22 like pairs (73%) in the measured order, where the mark was 75% and chance gives 50%. No other reagent or sort of surface was tested. Si(CH₃)₄, which doesn't react, lay above SiCl₄ on 5 of the 5 fluorides that have both values, where the mark was 5 of 6. No single step's measured barrier was found. RPBE has no dispersion term, so can put a state that dispersion binds, as it does a large adsorbed molecule, far too high. The methods' agreement is therefore also counted without it. A search with twice the effort and another seed led DFT to a highest saddle or a product over 0.1 eV lower in 8 of 28 repeated cases (by up to 1.19 eV), and to another sort of outcome in 3. On bare oxides alone, it found a lower one in 4 of 7. "], "members": [{"member": "AlCl(CH₃)₂", "note": "F* + AlCl(CH₃)₂ → Cl* + AlF(CH₃)₂. Al goes to a bridging F of the same Zn atom. The Al–F bond is already made at the path's start, and its forming may have a barrier. In r²SCAN+rVV10 this path's own products lie 1.2 eV above the saddle. DFT also followed a path whose top lies 0.13 eV lower. It's on the prepared surface, which can rebuild to a lower form. Its own record lists a doubt.", "r²SCAN+rVV10": -1.88, "HSE06-D3(BJ)": -1.78, "rev-vdW-DF2": -1.52, "RPBE": -0.3}, {"member": "BCl₃", "note": "F* + BCl₃ → Cl* + BFCl₂. B goes to a bridging F of the same Zn atom. Another pose relaxed to a reacted state, so there may be an easier way. It's on the prepared surface, which can rebuild to a lower form. Only a part of the step has a saddle."}, {"member": "SiCl₄", "note": "F* + SiCl₄ → Cl* + SiFCl₃. Si goes to a bridging F of the same Zn atom. It's on the prepared surface, which can rebuild to a lower form.", "r²SCAN+rVV10": 0.03, "HSE06-D3(BJ)": 0.03, "rev-vdW-DF2": 0.21, "RPBE": 1.26, "ωB97M-V": 0.01}, {"member": "TiCl₄", "note": "F* + TiCl₄ → Cl* + TiFCl₃. Ti goes to a bridging F of the same Zn atom. It's on the prepared surface, which can rebuild to a lower form. A path with no barrier was found."}], "agreement": {"margin": 0.03, "all methods but RPBE": {"on_each_member's_sign": {"agree": 1, "disagree": 0, "too_close_to_tell": 1}, "on_each_pair's_order": {"agree": 1, "disagree": 0}}, "all methods": {"on_each_member's_sign": {"agree": 1, "disagree": 0, "too_close_to_tell": 1}, "on_each_pair's_order": {"agree": 1, "disagree": 0}}, "HSE06-D3(BJ) against r²SCAN+rVV10": {"on_each_member's_sign": {"agree": 1, "disagree": 0, "too_close_to_tell": 1}, "on_each_pair's_order": {"agree": 1, "disagree": 0}, "mean_difference": 0.05, "mean_absolute_difference_as_percent_of_the_mean_size": 5.2, "mean_absolute_difference_in_changes_between_members_as_percent_of_their_mean_size": 5.2}, "rev-vdW-DF2 against r²SCAN+rVV10": {"on_each_member's_sign": {"agree": 1, "disagree": 0, "too_close_to_tell": 1}, "on_each_pair's_order": {"agree": 1, "disagree": 0}, "mean_difference": 0.27, "mean_absolute_difference_as_percent_of_the_mean_size": 28.3, "mean_absolute_difference_in_changes_between_members_as_percent_of_their_mean_size": 9.4}, "RPBE against r²SCAN+rVV10": {"on_each_member's_sign": {"agree": 1, "disagree": 0, "too_close_to_tell": 1}, "on_each_pair's_order": {"agree": 1, "disagree": 0}, "mean_difference": 1.4, "mean_absolute_difference_as_percent_of_the_mean_size": 147.1, "mean_absolute_difference_in_changes_between_members_as_percent_of_their_mean_size": 18.3}}}, {"quantity": "the adsorption energy, in eV", "methods_and_checks": ["A model of a step in thermal atomic layer etching. Materials and reagents are varied systematically, so this pair needn't be a known or workable etch. A star marks what is bound to the surface. Each gas is the one written molecule, though some would condense or form dimers, as those of Al and Ga do strongly. Plane-wave PAW DFT on slabs in the DFT code, with no zero-point terms. A learned potential proposed the structures, r²SCAN+rVV10 converged them, and any other method is a single point on those. This sort missed our check against the temperatures at which chlorosilanes begin to exchange Cl for F on fluoride powders, which tests only an order. Over 14 cases, the path's highest point over the free reagent in r²SCAN+rVV10 put 16 of 22 like pairs (73%) in the measured order, where the mark was 75% and chance gives 50%. No other reagent or sort of surface was tested. Si(CH₃)₄, which doesn't react, lay above SiCl₄ on 5 of the 5 fluorides that have both values, where the mark was 5 of 6. No single step's measured barrier was found. RPBE has no dispersion term, so can put a state that dispersion binds, as it does a large adsorbed molecule, far too high. The methods' agreement is therefore also counted without it. A search with twice the effort and another seed led DFT to a highest saddle or a product over 0.1 eV lower in 8 of 28 repeated cases (by up to 1.19 eV), and to another sort of outcome in 3. On bare oxides alone, it found a lower one in 4 of 7. "], "members": [{"member": "AlCl(CH₃)₂", "note": "F* + AlCl(CH₃)₂ → Cl* + AlF(CH₃)₂. The gas is bound as an adduct, by its Al to the surface's F. It's on the prepared surface, which can rebuild to a lower form. Its own record lists a doubt.", "r²SCAN+rVV10": -2.02, "HSE06-D3(BJ)": -1.94, "rev-vdW-DF2": -1.66, "RPBE": -0.49}, {"member": "BCl₃", "note": "No reliable value was found."}, {"member": "SiCl₄", "note": "F* + SiCl₄ → Cl* + SiFCl₃. It's on the prepared surface, which can rebuild to a lower form.", "r²SCAN+rVV10": -0.54, "HSE06-D3(BJ)": -0.57, "rev-vdW-DF2": -0.37, "RPBE": 0.46, "ωB97M-V": -0.55}, {"member": "TiCl₄", "note": "No reliable value was found."}], "agreement": {"margin": 0.03, "all methods but RPBE": {"on_each_member's_sign": {"agree": 2, "disagree": 0}, "on_each_pair's_order": {"agree": 1, "disagree": 0}}, "all methods": {"on_each_member's_sign": {"agree": 1, "disagree": 1}, "on_each_pair's_order": {"agree": 1, "disagree": 0}}, "HSE06-D3(BJ) against r²SCAN+rVV10": {"on_each_member's_sign": {"agree": 2, "disagree": 0}, "on_each_pair's_order": {"agree": 1, "disagree": 0}, "mean_difference": 0.025, "mean_absolute_difference_as_percent_of_the_mean_size": 4.3, "mean_absolute_difference_in_changes_between_members_as_percent_of_their_mean_size": 7.4}, "rev-vdW-DF2 against r²SCAN+rVV10": {"on_each_member's_sign": {"agree": 2, "disagree": 0}, "on_each_pair's_order": {"agree": 1, "disagree": 0}, "mean_difference": 0.265, "mean_absolute_difference_as_percent_of_the_mean_size": 20.7, "mean_absolute_difference_in_changes_between_members_as_percent_of_their_mean_size": 12.8}, "RPBE against r²SCAN+rVV10": {"on_each_member's_sign": {"agree": 1, "disagree": 1}, "on_each_pair's_order": {"agree": 1, "disagree": 0}, "mean_difference": 1.27, "mean_absolute_difference_as_percent_of_the_mean_size": 98.8, "mean_absolute_difference_in_changes_between_members_as_percent_of_their_mean_size": 35.8}}}, {"quantity": "the reaction energy, in eV", "methods_and_checks": ["A model of a step in thermal atomic layer etching. Materials and reagents are varied systematically, so this pair needn't be a known or workable etch. A star marks what is bound to the surface. Each gas is the one written molecule, though some would condense or form dimers, as those of Al and Ga do strongly. Plane-wave PAW DFT on slabs in the DFT code, with no zero-point terms. A learned potential proposed the structures, r²SCAN+rVV10 converged them, and any other method is a single point on those. This sort missed our check against the temperatures at which chlorosilanes begin to exchange Cl for F on fluoride powders, which tests only an order. Over 14 cases, the path's highest point over the free reagent in r²SCAN+rVV10 put 16 of 22 like pairs (73%) in the measured order, where the mark was 75% and chance gives 50%. No other reagent or sort of surface was tested. Si(CH₃)₄, which doesn't react, lay above SiCl₄ on 5 of the 5 fluorides that have both values, where the mark was 5 of 6. No single step's measured barrier was found. RPBE has no dispersion term, so can put a state that dispersion binds, as it does a large adsorbed molecule, far too high. The methods' agreement is therefore also counted without it. A search with twice the effort and another seed led DFT to a highest saddle or a product over 0.1 eV lower in 8 of 28 repeated cases (by up to 1.19 eV), and to another sort of outcome in 3. On bare oxides alone, it found a lower one in 4 of 7. "], "members": [{"member": "AlCl(CH₃)₂", "note": "F* + AlCl(CH₃)₂ → Cl* + AlF(CH₃)₂. It's on the prepared surface, which can rebuild to a lower form. Its own record lists a doubt.", "r²SCAN+rVV10": -0.65, "HSE06-D3(BJ)": -0.7, "rev-vdW-DF2": -0.67, "RPBE": -0.51}, {"member": "BCl₃", "note": "F* + BCl₃ → Cl* + BFCl₂. It's on the prepared surface, which can rebuild to a lower form. Its own record lists a doubt.", "r²SCAN+rVV10": -1.04, "HSE06-D3(BJ)": -1.09, "rev-vdW-DF2": -0.98, "RPBE": -0.84, "ωB97M-V": -1.05}, {"member": "SiCl₄", "note": "F* + SiCl₄ → Cl* + SiFCl₃. It's on the prepared surface, which can rebuild to a lower form.", "r²SCAN+rVV10": -0.98, "HSE06-D3(BJ)": -0.99, "rev-vdW-DF2": -0.91, "RPBE": -0.77, "ωB97M-V": -0.96}, {"member": "TiCl₄", "note": "F* + TiCl₄ → Cl* + TiFCl₃. It's on the prepared surface, which can rebuild to a lower form.", "r²SCAN+rVV10": -0.65, "HSE06-D3(BJ)": -0.69, "rev-vdW-DF2": -0.63, "RPBE": -0.55, "ωB97M-V": -0.68}], "agreement": {"margin": 0.03, "all methods but RPBE": {"on_each_member's_sign": {"agree": 4, "disagree": 0}, "on_each_pair's_order": {"agree": 5, "disagree": 0, "too_close_to_tell": 1}}, "all methods": {"on_each_member's_sign": {"agree": 4, "disagree": 0}, "on_each_pair's_order": {"agree": 5, "disagree": 1}}, "HSE06-D3(BJ) against r²SCAN+rVV10": {"on_each_member's_sign": {"agree": 4, "disagree": 0}, "on_each_pair's_order": {"agree": 5, "disagree": 0, "too_close_to_tell": 1}, "mean_difference": -0.0375, "mean_absolute_difference_as_percent_of_the_mean_size": 4.5, "mean_absolute_difference_in_changes_between_members_as_percent_of_their_mean_size": 8.7}, "rev-vdW-DF2 against r²SCAN+rVV10": {"on_each_member's_sign": {"agree": 4, "disagree": 0}, "on_each_pair's_order": {"agree": 5, "disagree": 0, "too_close_to_tell": 1}, "mean_difference": 0.0325, "mean_absolute_difference_as_percent_of_the_mean_size": 5.1, "mean_absolute_difference_in_changes_between_members_as_percent_of_their_mean_size": 20.7}, "ωB97M-V against r²SCAN+rVV10": {"on_each_member's_sign": {"agree": 3, "disagree": 0}, "on_each_pair's_order": {"agree": 3, "disagree": 0}, "mean_difference": -0.00667, "mean_absolute_difference_as_percent_of_the_mean_size": 2.2, "mean_absolute_difference_in_changes_between_members_as_percent_of_their_mean_size": 12.8}, "RPBE against r²SCAN+rVV10": {"on_each_member's_sign": {"agree": 4, "disagree": 0}, "on_each_pair's_order": {"agree": 5, "disagree": 0, "too_close_to_tell": 1}, "mean_difference": 0.163, "mean_absolute_difference_as_percent_of_the_mean_size": 19.6, "mean_absolute_difference_in_changes_between_members_as_percent_of_their_mean_size": 26.0}}}]}